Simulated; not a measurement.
{"formula": "Zn2TiO4", "space_group": "P4_322", "property": "Seebeck coefficient against doping and temperature", "of": {"carriers": "electrons"}, "method": {"name": "Boltzmann equation at a constant relaxation time, on HSE06's bands with spin–orbit coupling, as our own script fitted them to its levels and r²SCAN's", "program": "The DFT code and BoltzTraP2 26.3.1", "known_error": "In our only tests with gaps over 1 eV in r²SCAN, on three oxides and TiCoSb, whose gaps reach 2.2 eV, it fell short of all 14 measured coefficients, typically by a third. Our checks add no k-points between the lines that a note describes, so a value can occasionally be off by several times what they show, above all where many bands cross near an edge, as in a supercell."}, "notes": ["Each mass is that of one parabolic band with as many electrons and the same conductivity or Seebeck coefficient.", "The values without an axis are for grains of all orientations side by side.", "While one sign of carrier conducts, the coefficient depends on how the relaxation time changes with energy, and not on its length. The second set of values has scattering in proportion to the density of states, which in doped crystals missed measurements by more, nearly always falling short, and sometimes had the wrong sign.", "The highest power factor is sought among the dopings of 10¹⁷ to 10²¹ per cm³ that give the coefficient the carriers' own sign, and leave the Fermi level within 0.5 eV of the gap.", "Doping only moves the Fermi level in the static crystal's bands, which is crude at 10²¹ per cm³. Phonon drag and polarons are left out, and whether the crystal can be so doped or so heated isn't calculated.", "The remaining notes are on the crystal's structure and ground state.", "The gap in r²SCAN is typically 20 to 30% too narrow, by our tests."], "values": {"net_doping_per_cm3": [1e+18, 1e+19, 1e+20, 1e+21], "seebeck_coefficient_microvolt_per_K": {"300 K": [-562, -365, -179, -56], "600 K": [-658, -460, -266, -102], "900 K": [-712, -514, -318, -136]}, "seebeck_coefficient_with_scattering_by_density_of_states_microvolt_per_K": {"300 K": [-508, -311, -129, -12], "600 K": [-594, -396, -203, -41], "900 K": [-647, -449, -253, -74]}, "seebeck_coefficient_by_axis_microvolt_per_K": {"a": {"300 K": [-562, -365, -179, -51], "600 K": [-653, -455, -261, -91], "900 K": [-703, -504, -308, -124]}, "c": {"300 K": [-562, -365, -180, -62], "600 K": [-664, -466, -273, -114], "900 K": [-722, -524, -328, -149]}}, "conductivity_over_relaxation_time_1e18_per_ohm_m_s": {"300 K": [0.015, 0.15, 1.5, 11], "600 K": [0.013, 0.13, 1.2, 9.5], "900 K": [0.01, 0.1, 0.98, 8.0]}, "conductivity_over_relaxation_time_by_axis_1e18_per_ohm_m_s": {"a": {"300 K": [0.013, 0.13, 1.2, 9.0], "600 K": [0.011, 0.1, 1.0, 7.6], "900 K": [0.0081, 0.081, 0.79, 6.1]}, "c": {"300 K": [0.02, 0.2, 1.9, 15], "600 K": [0.017, 0.17, 1.6, 13], "900 K": [0.014, 0.14, 1.4, 12]}}, "fermi_level_above_the_conduction_band_bottom_eV": {"300 K": [-0.11, -0.04, 0.03, 0.17], "600 K": [-0.27, -0.15, -0.03, 0.15], "900 K": [-0.47, -0.29, -0.1, 0.11]}, "conductivity_mass_in_electron_masses": {"300 K": [1.8, 1.9, 1.9, 2.6], "600 K": [2.2, 2.2, 2.3, 3.0], "900 K": [2.8, 2.8, 2.9, 3.5]}, "seebeck_mass_in_electron_masses": {"300 K": [1.7, 1.7, 1.7, 1.9], "600 K": [1.8, 1.8, 1.8, 1.8], "900 K": [1.8, 1.8, 1.8, 1.8]}, "highest_power_factor_over_relaxation_time_1e10_W_per_m_K2_s": {"300 K": 4.9, "600 K": 12, "900 K": 16}, "doping_at_that_power_factor_per_cm3": {"300 K": 2e+20, "600 K": 4e+20, "900 K": 6e+20}, "seebeck_coefficient_at_that_power_factor_microvolt_per_K": {"300 K": -137, "600 K": -158, "900 K": -173}, "gap_of_these_bands_eV": 4.16}, "structure": {"cell": {"a": 5.999, "c": 8.38}, "sites": [["Zn", "4a", 0, 0.2432, 0], ["Zn", "4c", 0.2534, 0.2534, 0.625], ["Ti", "4b", 0.5, 0.2376, 0], ["O", "8d", 0.0244, 0.2646, 0.2503], ["O", "8d", 0.265, 0.4844, 0.0168]], "relaxed_in": "r²SCAN", "starting_structure": "a measured one from the Crystallography Open Database"}, "ground_state": {"method": "r²SCAN", "program": "dft", "energy_above_hull_meV_per_atom": 13, "magnetic_order": "none"}, "notes_on_the_results": {"notes": ["The bands are r²SCAN's, corrected by a fit to HSE06's own levels at 36 k-points. Near the edges the fit misses a point that is left out of it by about 3 meV, on average.", "The bands have a gap of 4.16 eV, against a gap of 2.78 eV in r²SCAN with spin–orbit coupling.", "Within 0.3 eV of their bottom, the conduction bands have minima at Γ (one valley) and at Z (one valley, with one spin, 0.26 eV higher). Valleys with a barrier of under 15 meV between them count as one. Where the coupling parts the spins, a valley that is named for a point may lie beside it. Where two bands cross, the interpolation can make the crossing look like a valley.", "The sums count the calculated bands' states within 1.2 eV of the band edges, with BoltzTraP2's limit on the Fermi function's argument (fd._FD_XMAX) set to 60. For the second set, our script finds the mean squared velocity at each energy in bins of 0.005 meV, on up to eight randomly shifted k-meshes.", "BoltzTraP2 interpolated the bands from 133 k-points that symmetry leaves distinct, and misses further points near the edges by about 2 meV. The crystal's lattice planes lie up to 8.4 Å apart, so each k-point near a band edge was put on a line of 12 across the zone, at right angles to those planes. As a check, the sums were repeated with lines of half as many, and with a Fourier series that is smoother from one line to the next, each time with other random shifts. That changes the given tables of Seebeck coefficients and conductivities by 1% or less, with a coefficient's size taken as at least 86 μV/K and at most 500."]}, "run_times": {"this_property": ["r²SCAN+SOC single point with band energies, 6 runs (28 atoms, 36 k-points): from 24 s (bands at 6 k-points) to 2.6 min (bands at 44 k-points) on 16 vCPUs, summing to 7.5 min.", "Gaussian-process model of a hybrid's correction to the bands, 3 runs: 2 to 3 s each on 4 vCPUs (AMD EPYC), summing to 7 s.", "HSE06+SOC single point with band energies, 5 runs (28 atoms, 18 k-points, bands at 6 k-points, light settings): 2.7 to 3.6 min each on 32 vCPUs (AMD EPYC), summing to 16 min.", "BoltzTraP2, band interpolation and Boltzmann transport, 3 runs (28 atoms, 50 bands): from 69 s (72 irreducible k-points) to 77 s (133 irreducible k-points) on 4 vCPUs (AMD EPYC), summing to 3.6 min.", "BoltzTraP2, band interpolation and search for valleys (28 atoms, 50 bands, 52 irreducible k-points): 4 s on 4 vCPUs (AMD EPYC).", "Together these used 11 vCPU-hours."]}}